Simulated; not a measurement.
{"formula": "Hg2ZnF8", "space_group": "P-1", "property": "effective masses", "method": {"name": "r²SCAN+rVV10 without spin–orbit coupling or phonons, as the bare bands' conductivity masses, averaged over each edge's carriers at 300 K", "program": "The DFT code and BoltzTraP2 26.3.1", "known_error": "We have no test on magnets or on bands as narrow as its holes', whose masses depend strongly on the functional, and whose real carriers often hop as small polarons."}, "notes": ["A carrier's mass is the harmonic mean over directions.", "The distance to the next band is the least at one k-point, among the states within 0.1 eV of the edge.", "Spin–orbit coupling on its heavy atoms can change the masses markedly.", "The moments are held in their order, which a real crystal may have lost at 300 K. Another order, even of nearly the same energy, can halve or double a heavy mass.", "The remaining notes are on the crystal's structure and ground state.", "r²SCAN+rVV10 can choose the wrong magnetic order, or give one to a crystal that really has none."], "caution": "Some of these results are doubtful; see the notes after them.", "values": {"electron_mass_mₑ": 2.4, "electron_masses_by_direction_mₑ": {"at 12° from the normal to the ac plane": 1.3, "at 10° from c": 2.2, "normal to the bc plane": 44}, "electron_mass_within_layers_mₑ": 1.6, "electron_density_of_states_mass_mₑ": 4.1, "effective_density_of_conduction_states_at_300_K_per_cm3": 2.1e+20, "distance_to_the_next_conduction_band_of_its_spin_eV": 0.14, "hole_mass_mₑ": 4.8, "hole_masses_by_direction_mₑ": {"at 11° from b": 2.2, "at 15° from the normal to the ab plane": 6.7, "at 3° from the normal to the bc plane": 48}, "hole_mass_within_layers_mₑ": 3.3, "hole_density_of_states_mass_mₑ": 7.6, "effective_density_of_valence_states_at_300_K_per_cm3": 5.2e+20, "distance_to_the_next_valence_band_of_its_spin_eV": 0.11}, "structure": {"cell": {"a": 4.878, "b": 5.617, "c": 5.72, "alpha": 73.11, "beta": 77.11, "gamma": 78.67}, "sites": [["Hg", "2i", 0.2984, 0.3449, 0.3383], ["Zn", "1a", 0, 0, 0], ["F", "2i", 0.2355, 0.5899, 0.56], ["F", "2i", 0.2393, 0.6575, 0.0361], ["F", "2i", 0.2501, 0.0541, 0.6645], ["F", "2i", 0.2741, 0.1149, 0.1251]], "relaxed_in": "r²SCAN+rVV10", "starting_structure": "a calculated one from the Alexandria database"}, "ground_state": {"method": "r²SCAN+rVV10", "program": "dft", "energy_above_hull_meV_per_atom": 35, "magnetic_order": "antiferromagnetic"}, "notes_on_the_results": {"notes": ["The gap of these bands, 0.33 eV, is well under HSE06's, 1.60, so their edges may be other states than the real ones, or have other shapes.", "The magnetic cell is twice as large as the crystal's primitive cell. That folds the bands, so the next band can be the same one, brought from another wavevector.", "The remaining notes are on the crystal's structure and ground state.", "The crystal's relaxation began in space group C2/m with 11 atoms in the primitive cell, and didn't keep that symmetry.", "In r²SCAN+rVV10, a gap as narrow as this crystal's is often half the real one, or less."]}, "run_times": {"this_property": ["r²SCAN+rVV10 single point with band energies, 6 runs (22 atoms, 144 k-points, spin-polarised): from 44 s (bands at 1 k-point) to 2.1 min (bands at 320 k-points) on 16 vCPUs (Intel Xeon), summing to 8.4 min.", "BoltzTraP2, band interpolation and Boltzmann transport (22 atoms, 8 bands, 634 irreducible k-points): 12 s on 4 vCPUs (AMD EPYC).", "Together these used 2.3 vCPU-hours."]}}